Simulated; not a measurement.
{"film": "amorphous InGaZnO₄ (cooled at 3 K/ps)", "defect": "an oxygen vacancy", "method": "Plane-wave PAW DFT in VASP 6.6.1, with the potentials In_d, Ga_d_GW, Zn, O and H, at 450 eV, in a periodic amorphous cell of about 72 metal atoms, made self-consistent at the one k-point (¼, ¼, ¼). Each run begins with a rough one in PBEsol, which in a charged cell gives a BRMIX warning, as it starts from neutral atoms. Every run is a single point at a structure that r²SCAN relaxed in our DFT code, in a cell that a learned potential had quenched. A defect's structure is a minimum from a search about one site. It needn't be the lowest there, nor its charge the stable one. The cell has one defect for about 100 O, and a uniform background cancels any charge. Its O are matched to the perfect film's by the least movement, which also names any vacant site, and a distance from the defect is from the nearest of that site and its H. r²SCAN and LAK are meta-GGAs, and HSE06 is a screened hybrid. A quadrupole coupling, as NMR sees it, is C_Q = eQV_zz/h, where V_zz is the largest principal value in size of the electric field gradient at the nucleus, with the atoms at rest and no spin. η is that tensor's asymmetry, from 0 to 1, and near 1 the sign of C_Q means little. Q is 2.85783 for ²H, −25.58 for ¹⁷O, 772 for ¹¹⁵In, 107 for ⁷¹Ga and 122 for ⁶⁷Zn, in mb (Pyykkö, Mol. Phys. 116, 1328, 2018), the last good to 8%. The cores are frozen, so their polarisation is left out. The atoms described are any H, any hydroxyl's O, the nearest metal to any H on metal and, where electrons are trapped, the nearby metal or pair of metals whose spheres gain most s electrons in r²SCAN. Beside an H, those must also match the metals that hold the electrons in our DFT code. If that leaves no O or no metal, the most changed one is added, which is that within 4 Å whose 1s level the defect moves most, up or down. In, Ga and Zn count as bonded to O within 2.65, 2.35 and 2.5 Å, and to H within 2.45, 2.2 and 2.25, and H to O within 1.3.", "film's_making": "The film is modelled by 8 cubic, periodic and stoichiometric cells of 168 atoms, with no surface and no hydrogen of their own. A learned potential cooled each from a melt, at 3 K/ps from 1,900 to 700 K, at no pressure. r²SCAN relaxed the cells to zero pressure, though a cube keeps a shear stress of about 1 GPa, and aged them: it put a vacancy (neutral, and +2) or a proton at each O, or a hydride beside each metal atom, relaxed, undid that and relaxed again, and kept any form that was over 0.04 eV lower with no O–O or metal–metal bond. A wider search can still find lower ones. A sputtered or ALD film isn't made so, and its structure may differ.", "known_errors": "Against PySCF's r²SCAN with all electrons in 11 small molecules, the gradients at In, Ga and Zn were on average 10 to 12% too small with the usual potentials, and 2 to 4% with semicore ones, which free the next s and p shells. With either they were about 4% too small at O, and 3% too large at H. In four cells of amorphous InGaZnO₄, semicore potentials raised In's by 10%, Ga's by 9% and Zn's by 4%. No value here is corrected for that. In five defects' cells with the usual potentials, a cutoff of 600 eV or four k-points moved an element's in r²SCAN by under 1% on average. No larger cell was tried, and no second code has repeated a film.", "lab_check": "Against seven measured couplings of Zn, Ga and O in crystalline oxides and hydroxides, r²SCAN's median miss was 20%, which misses our bar of 15%, LAK's 20% and HSE06's 18%. r²SCAN's were 20 to 26% too small at three Ga, 43% at the one Zn, and up to 17% too large at three O. With semicore potentials, which we tried afterwards, its median miss was 18%. We found none at In or H, or in a film.", "series": "Quadrupole couplings: oxygen vacancies in amorphous InGaZnO₄ (cooled at 3 K/ps)", "cell": {"name": "cell 8, site 93, from a later search", "atoms_with_no_defect": "In24 Ga24 Zn24 O96", "side_Å": 12.8, "film's_density_g/cm³": 5.88}, "charge": "+2", "metals_about_the_vacant_site_in_the_perfect_film": "InGa", "atoms_within_4_Å_of_the_defect_or_described_below,_by_their_numbers_in_this_cell,_xyz_in_Å": "the vacant site: 0.00 0.00 0.00; In 1: -1.68 0.89 1.21; O 87: -2.63 -0.71 -0.24; O 117: -0.65 -0.08 2.68; O 161: 1.58 -0.88 -2.22; O 128: 1.40 1.76 1.82; Zn 66: 2.40 1.61 0.22; Ga 41: 0.89 0.61 -2.94; O 144: 2.02 1.64 -1.76; O 106: -2.37 2.04 -0.41; In 2: 0.25 -2.00 2.44; O 139: -0.81 1.19 -2.87; In 15: -2.56 0.41 -2.02; O 116: 1.80 -2.76 -0.32; Zn 63: -1.92 -2.74 -0.38; Ga 38: 0.96 -2.59 -1.98; O 111: -1.42 -2.74 1.50; O 84: 2.17 -1.10 2.42; O 93: 3.65 0.07 0.06; O 159: -0.79 -3.13 -1.90; O 163: 0.20 3.65 -0.98; O 150: -1.26 3.02 1.93; Ga 43: 2.12 0.60 3.11; Ga 28: 3.41 -1.78 0.01", "about_this_form": ["The film doesn't go back once this defect is undone, so its changes include a lasting rearrangement."], "nuclei": [{"nucleus": "¹⁷O of atom 117", "is": "the most changed O within 4 Å", "neighbours_(and_how_many_O_each_metal_has)": "In at 2.03 Å (5 O), In at 2.13 Å (5 O), In at 2.20 Å (6 O)", "from_the_defect_Å": 2.76, "in_the_perfect_film": "In at 2.09 Å (6 O), In at 2.10 Å (5 O), In at 2.11 Å (6 O)", "moved_from_there_Å": 0.18, "in_the_perfect_film_in_r²SCAN": {"C_Q_MHz": 2.96, "η": 0.38}, "C_Q_MHz": {"r²SCAN": 4.68, "LAK": 4.45, "HSE06": 4.87}, "η": {"r²SCAN": 0.63, "LAK": 0.64, "HSE06": 0.63}}, {"nucleus": "¹¹⁵In of atom 1", "is": "the most changed metal within 4 Å", "neighbours": "O at 2.03, 2.10, 2.10, 2.29 and 2.36 Å; nearest metal Zn at 3.08 Å", "from_the_defect_Å": 2.25, "in_the_perfect_film": "O at 2.04, 2.11, 2.15, 2.20, 2.39 and 2.54 Å; nearest metal Zn at 3.14 Å", "moved_from_there_Å": 0.22, "in_the_perfect_film_in_r²SCAN": {"C_Q_MHz": 365, "η": 0.32}, "C_Q_MHz": {"r²SCAN": -345, "LAK": -341, "HSE06": -371}, "η": {"r²SCAN": 0.55, "LAK": 0.54, "HSE06": 0.54}}], "other_atoms_within_4_Å": {"columns": "the atom (and its neighbours), its distance from the defect in Å, C_Q in MHz in the perfect film in r²SCAN, the same here in r²SCAN, LAK and HSE06, and η here in r²SCAN", "rows": ["O 87 (In2GaZn) 2.74 3.89 -2.05 -1.97 -2.15 0.48", "O 161 (InGa2) 2.87 4.45 5.25 4.84 5.48 0.35", "O 128 (Ga2Zn) 2.89 5.61 5.21 4.92 5.37 0.32", "Zn 66 (4 O) 2.89 -18.6 -17.2 -17.3 -17.9 0.72", "Ga 41 (4 O) 3.13 16.2 21.7 21.7 22.7 0.89", "O 144 (InGa2Zn) 3.14 -2.03 2.94 2.69 3.08 0.35", "O 106 (In2Zn2) 3.15 -1.79 -2.32 -2.33 -2.35 0.32", "In 2 (5 O) 3.16 384 235 231 245 0.58", "O 139 (InGaZn, was In2GaZn) 3.21 -1.67 -3.81 -3.55 -4.01 0.97", "In 15 (5 O) 3.29 151 -200 -197 -213 0.34", "O 116 (Ga3) 3.31 4.74 4.37 4.09 4.55 0.39", "Zn 63 (4 O) 3.37 -15.7 -20.6 -20.8 -21.5 0.41", "Ga 38 (4 O) 3.40 -15.5 17.2 17.2 17.9 0.87", "O 111 (InGaZn) 3.43 5.63 5.75 5.35 5.98 0.22", "O 84 (InGa2) 3.44 -3.97 -3.70 -3.48 -3.83 0.86", "O 93 (InGaZn) 3.65 -3.68 -3.34 -3.12 -3.46 0.40", "O 159 (GaZn2) 3.75 5.70 5.71 5.24 5.92 0.27", "O 163 (InGaZn2) 3.78 2.34 1.87 1.75 1.98 0.44", "O 150 (InGa2Zn) 3.80 -2.02 -1.86 -1.79 -1.93 0.46", "Ga 43 (4 O) 3.81 11.9 13.5 13.6 14.1 0.93", "Ga 28 (4 O) 3.85 -20.6 -20.7 -20.7 -21.6 0.24"]}, "run_times": ["r²SCAN ground state, with core levels and field gradients, in VASP, 2 runs (167 to 168 atoms): 799 to 880 s each on 16 vCPUs (AMD EPYC).", "LAK ground state, with core levels and field gradients, in VASP (167 atoms): 814 s on 16 vCPUs (AMD EPYC).", "HSE06 ground state, with core levels and field gradients, in VASP (167 atoms): 3,681 s on 16 vCPUs (AMD EPYC)."]}